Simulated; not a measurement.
{"formula": "Ca2Pd2AgIn5", "space_group": "P4/mbm", "property": "electric field gradients and quadrupole couplings", "method": {"name": "r²SCAN", "program": "dft", "known_error": "In our tests on 74 crystals, 83 quadrupole couplings of various elements lay typically 10% from the measured ones, and within 25% four times in five, though small ones can be far off."}, "notes": ["The gradients are for atoms at rest. Vzz is the tensor's principal value of largest size. A coupling is the size of eQVzz/h, for the isotope's tabulated quadrupole moment Q (Stone, IAEA, INDC(NDS)-0833, 2021). A site's number counts its element's sites in the structure's order.", "Spin–orbit coupling is left out, which can move the gradients at and beside In. In our tests it moved some heavy elements' by next to nothing, and Bi's in Bi₂Se₃ by over half."], "caution": "Some of these results are doubtful; see the notes after them.", "structure": {"cell": {"a": 10.193, "c": 4.311}, "sites": [["Ca", "4g", 0.1795, 0.6795, 0], ["Pd", "4g", 0.3833, 0.8833, 0], ["Ag", "2a", 0, 0, 0], ["In", "2c", 0, 0.5, 0.5], ["In", "8j", 0.0633, 0.2036, 0.5]], "relaxed_in": "r²SCAN", "starting_structure": "a calculated one from the Alexandria database"}, "values": {"sites": {"Ca": {"Vzz_1e21_V_per_m2": -3.41, "asymmetry": 0.13, "isotope": "43Ca", "quadrupole_coupling_size_MHz": 3.36, "highest_NQR_line_MHz": 0.719}, "Pd": {"Vzz_1e21_V_per_m2": null}, "Ag": {"Vzz_1e21_V_per_m2": null}, "In1": {"Vzz_1e21_V_per_m2": -15.4, "asymmetry": 0.47, "Vzz_axis": "along c", "isotope": "115In", "quadrupole_coupling_size_MHz": 287, "highest_NQR_line_MHz": 46.9}, "In2": {"Vzz_1e21_V_per_m2": 4.66, "asymmetry": 0.25, "Vzz_axis": "at right angles to c", "isotope": "115In", "quadrupole_coupling_size_MHz": 86.9, "highest_NQR_line_MHz": 14.4}}}, "ground_state": {"method": "r²SCAN", "program": "dft", "energy_above_hull_meV_per_atom": 78, "magnetic_order": "none"}, "notes_on_the_results": {"notes": ["In 10²¹ V/m², Vzz comes out as −0.3 (asymmetry 0.91) at Pd and −0.69 (asymmetry 0.00) at Ag. That isn't given as a value, since it changes much with the k-points.", "At In2, a coarser mesh of k-points changes the gradient by 10%.", "By Löwdin's projections, In1's p orbital along the axis of Vzz holds 0.89 electrons, and the two across it 0.69 each on average; In2's p orbital along the axis of Vzz holds 0.67 electrons, and the two across it 0.81 each on average. These counts move charge from anions to cations, so they compare only between sites with like neighbours, and to about 0.03 electron. In our tests such counts followed large changes of a gradient, but not always those of about 10%.", "At Ca, a coarser mesh of k-points may change the gradient by up to a quarter, or by 0.04 × 10²¹ V/m² where it is small.", "Where the asymmetry is near 1, Vzz's sign and axis say little."]}, "run_times": {"this_property": ["r²SCAN single point with electric field gradients, 2 runs (20 atoms): 18 s (192 k-points) and 38 s (450 k-points) on 16 vCPUs (Intel Xeon).", "r²SCAN single point (20 atoms, 192 k-points): 34 s on 16 vCPUs (Intel Xeon).", "Together these used 24 vCPU-minutes."]}}